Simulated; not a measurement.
{"formula": "HgCd7Te8", "space_group": "F-43m", "property": "point defect", "of": {"defect": "Hg on Cd's site", "site": ["Cd", "24g", 0.0003, 0.25, 0.25]}, "method": {"name": "r²SCAN+rVV10 supercell at one k-point, searched from several starting structures in PBEsol, corrected for its size, and set against HSE06's band edges, with the energies of the states that are stable or nearly so from a larger supercell of 128 atoms", "program": "VASP 6.6.1, with our DFT code for the band edges and the permittivity, and pydefect 0.10.1 for the correction", "known_error": "This sort of defect wasn't checked systematically, but donors' levels deeper than 0.1 eV were 0.4 eV from measured ones on average, and anion vacancies' 0.6 eV; formation energies were 0.5 eV off for Schottky and Frenkel pairs, nearly all in halides, and a like calculation of neutral oxygen vacancies was 0.8 eV off; those tests had no larger supercell."}, "notes": ["An electron that might trap itself beside it wasn't sought. Only the nearest neighbours are listed, so longer bonds may be left out. An element's sites are numbered in the order in which the structure lists them.", "The remaining notes are on the crystal's structure and ground state.", "Without spin–orbit coupling, a narrow gap in r²SCAN+rVV10 of a compound of Sb, Te, Hg or Tl can be too wide as well as too narrow.", "With spin–orbit coupling a gap in r²SCAN+rVV10 is usually too narrow, so it needn't be nearer the real one than the gap without."], "caution": "The crystal's structure or ground state is in some doubt; see the notes after the results.", "values": {"host_band_gap_eV": 1.28, "stable_charges": [0], "transition_levels": [], "formation_energy_with_fermi_level_at_valence_band_top_eV": {"+2": 0.5, "0": 0.02}, "formation_energy_with_fermi_level_in_mid_gap_eV": 0.02, "growth_for_these_energies": {"favours_the_defect": "most", "chemical_potentials_from_elements_at_0_K_eV": {"Hg": 0.0, "Cd": -0.71}, "in_equilibrium_with": ["solid CdTe from the Materials Project", "solid HgTe from the Materials Project"]}}, "structure": {"cell": {"a": 13.037}, "sites": [["Hg", "4a", 0, 0, 0], ["Cd", "4b", 0.5, 0.5, 0.5], ["Cd", "24g", 0.0003, 0.25, 0.25], ["Te", "16e", 0.375, 0.375, 0.375], ["Te", "16e", 0.8747, 0.8747, 0.8747]], "relaxed_in": "r²SCAN+rVV10", "starting_structure": "an ordered model of a disordered alloy, made by putting other elements into a structure from the Materials Project or the Crystallography Open Database and relaxing it with the learned potential PET-OMat"}, "ground_state": {"method": "r²SCAN+rVV10", "program": "our DFT code", "energy_above_hull_meV_per_atom": 2, "magnetic_order": "none"}, "notes_on_the_results": {"notes": ["Charges from +2 to −2 were calculated, in a supercell of 64 atoms whose images lie 13.0 Å apart. There, at one mean-value k-point, away from Γ, VASP relaxed 39 defect structures with PBEsol, and then, with r²SCAN+rVV10, the best at each charge that the defect held. A relaxation stops, often at its first step in the second functional, once it is predicted to gain under 4 meV more in the first or 8 meV in the second, and that gain is counted. One that runs out of steps may have up to 50 meV left. The size correction (after Kumagai and Oba) uses a static permittivity of 11.7. Each of two sites of Cd had its own search through the charges. The numbers here are for the site Cd2, on which the defect costs least in r²SCAN+rVV10, to within 0.1 eV, in mid-gap.", "Aligned by the mean electrostatic potential, HSE06's valence-band top lies 0.22 eV below r²SCAN+rVV10's, and its conduction-band bottom 0.21 eV above r²SCAN+rVV10's, whose gap is 0.85 eV with the supercell's settings. These values leave out spin–orbit coupling, which narrows the ground state's gap by 0.25 eV. Unless it is said below, a deep level stays put while those edges move, so its depth changes by that edge's shift.", "With r²SCAN+rVV10, VASP also relaxed the states that are stable or nearly so in a larger supercell, of 128 atoms whose images lie 18.4 Å apart, and corrected them likewise. That changed their energies by 0.00 eV at 0. The results include those changes, while the structures and any other state's energy are the first cell's. Counting from the valence-band top, the first cell alone gave no level in the gap.", "The defect is neutral at every Fermi level, with no level in the gap. No positive state was found to be stable in the gap (though the crossing (+2/0) lies only 0.24 eV inside the valence band).", "At a charge of 0, it has 4 Te at 2.83 Å, where Cd had 4 Te at 2.82 Å.", "At a charge of +2 it or the atoms near it can rearrange, but the best such structure that was found misses being stable by 0.49 eV where it comes nearest: it has 4 Te at 2.69 to 3.16 Å, where Cd had 4 Te at 2.82 Å, and lies 1.2 Å off the site, and 2 Te atoms have moved 0.9 Å towards the defect's site, and two Te have formed a bond of 2.84 Å.", "These energies put the crystal 2 meV per atom above its competing phases of other formulas, which is within the functional's error, so it is taken as level with them, which narrows the chemical potentials' range or fixes them.", "The levels on the other site are only for information, and are from r²SCAN+rVV10's energies in the first supercell, counted from HSE06's valence-band top. On Cd1 it costs 0.01 eV more in mid-gap, and has no level in the gap.", "The remaining notes are on the crystal's structure and ground state.", "The ground state's band edges weren't searched for again with spin–orbit coupling, so its gap with that may be too wide."]}, "run_times": {"this_property": ["Our DFT code, r²SCAN single point, 2 runs (16 atoms): 5 s (16 k-points) and 16 s (4×4×4 k-mesh) on 4 vCPUs (AMD EPYC).", "Our DFT code, r²SCAN single point with band energies (16 atoms, 4×4×4 k-mesh, bands at 20 k-points): 15 s on 16 vCPUs (AMD EPYC).", "Our DFT code, r²SCAN single point with band energies, 2 runs (16 atoms, 4×4×4 k-mesh): 23 s (bands at 2 k-points) and 26 s (bands at 4 k-points) on 4 vCPUs (AMD EPYC).", "Our DFT code, HSE06 single point with band energies (16 atoms, 3×3×3 k-mesh, bands at 1 k-point): 93 s on 16 vCPUs (AMD EPYC).", "Our DFT code, r²SCAN DFPT Γ-point phonons, permittivity and Born charges with their ground state (16 atoms, 4×4×4 k-mesh, further k-points of its own for the field's response): 3.0 min on 16 vCPUs (AMD EPYC).", "pydefect, finite-size charge corrections, 33 runs: 2 to 3 s each on 4 vCPUs, summing to 75 s.", "Its runs, timed or not, include those on the perfect crystal, and any on an element, but not those behind its hull of competing phases."]}}